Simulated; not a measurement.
{"formula": "Mn4CoIrSi2", "space_group": "P-4m2", "property": "plasma frequency and Fermi velocity", "method": {"name": "r²SCAN", "program": "The DFT code and BoltzTraP2 26.3.1", "known_error": "In our tests on 28 metals, its plasma frequencies missed the measured ones by 13% in the median and were mostly too high, most of all in the magnets Fe and FeSn, at 1.7 and 2.6 times the measured."}, "notes": ["BoltzTraP2 interpolated the bands from 205 irreducible k-points. The sums over the Fermi surface are at 300 K, without spin–orbit coupling. The plasma frequency is Drude's, unscreened. All electrons are taken to have one mean free path λ, which isn't calculated. Correlations that make electrons heavier are left out.", "These are the figures of the magnetic order that is given, and can change much with that order.", "The remaining notes are on the crystal's structure and ground state.", "r²SCAN puts the magnetic metals Cr, Fe and Co too low in energy beside many of their compounds, so one that has been made can seem unstable, most of all where that element is among its competing phases.", "r²SCAN can give a metal moments that are too large, or that the real one lacks, and can choose the wrong order.", "r²SCAN's large moments on Mn made several metals' volumes over 5% too large in our tests."], "values": {"plasma_frequency_eV": 2.74, "rms_fermi_velocity_1e5_m_per_s": 2.43, "resistivity_times_mean_free_path_1e-16_ohm_m2": 18.6, "lowest_plasma_frequency_eV": 1.46, "highest_plasma_frequency_eV": 3.2, "resistivity_times_mean_free_path_along_best_axis_1e-16_ohm_m2": 14.3, "resistivity_times_mean_free_path_along_worst_axis_1e-16_ohm_m2": 46.4, "spin_polarisation_of_current_percent": -26}, "structure": {"cell": {"a": 4.072, "c": 5.788}, "sites": [["Mn", "1a", 0, 0, 0], ["Mn", "1c", 0.5, 0.5, 0.5], ["Mn", "2g", 0, 0.5, 0.2311], ["Co", "1b", 0.5, 0.5, 0], ["Ir", "1d", 0, 0, 0.5], ["Si", "2g", 0, 0.5, 0.7719]], "relaxed_in": "r²SCAN", "starting_structure": "a calculated one from the Open Quantum Materials Database"}, "ground_state": {"method": "r²SCAN", "program": "dft", "energy_above_hull_meV_per_atom": 122, "magnetic_order": "ferrimagnetic"}, "notes_on_the_results": {"notes": ["The plasma frequency is 3.20 eV in the ab plane and 1.46 along c, with a root mean square of 2.74.", "The resistivity times λ is 14.3 × 10⁻¹⁶ Ω m² in the ab plane and 46.4 along c, with a harmonic mean of 18.6.", "The mean plasma frequency is 1.67 eV for the majority spin and 2.18 eV for the minority spin, which add in squares. In these sums the two spins have 0.42 and 0.17 states per eV and atom, with root-mean-square velocities of 1.74 and 3.61 × 10⁵ m/s. With one relaxation time, the current's spin polarisation is 26%, in favour of the minority spin."]}, "run_times": {"this_property": ["r²SCAN single point with band energies, 3 runs (8 atoms, 864 k-points, spin-polarised): from 14 s (bands at 84 k-points) to 25 s (bands at 320 k-points) on 16 vCPUs (AMD EPYC), summing to 58 s.", "BoltzTraP2, band interpolation and Boltzmann transport, 2 runs (8 atoms, 11 bands): 6 s (84 irreducible k-points) and 6 s (205 irreducible k-points) on 4 vCPUs (AMD EPYC).", "Together these used 16 vCPU-minutes."]}}